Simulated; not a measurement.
{"formula": "Ta2Pt3Se8", "space_group": "Pbam", "property": "point defect", "of": {"defect": "interstitial H"}, "method": {"name": "r²SCAN supercell at one k-point, searched from several starting structures in PBEsol, corrected for its size, and set against HSE06's band edges", "program": "VASP 6.6.1, with our DFT code for the band edges and the permittivity, and pydefect 0.10.1 for the correction", "known_error": "Hydrogen's levels were 0.07 eV from measured ones on average in eight semiconductors; formation energies were 0.5 eV off for Schottky and Frenkel pairs, nearly all in halides, and a like calculation of neutral oxygen vacancies was 0.8 eV off."}, "notes": ["Charges from +1 to −1 were calculated, in a supercell of 78 atoms whose images lie 10.8 Å apart. There, at one mean-value k-point, away from Γ, VASP relaxed eleven defect structures with PBEsol, and then, with r²SCAN, the best at each charge that the defect held. A relaxation stops, often at its first step in the second functional, once it is predicted to gain under 4 meV more in the first or 8 meV in the second, and that gain is counted. One that runs out of steps may have up to 50 meV left. The size correction (after Kumagai and Oba) uses a static permittivity of 11.7 to 18.6 by axis.", "This method can miss carriers that trap themselves on low-spin Co in its oxides, so it may miss one on Pt here, and a shallow level may in truth be deep.", "H₂ is taken as no richer than at 1000 K and 1 bar, and all else is at 0 K.", "Only its likeliest places were calculated, so a lower one may have been missed. Only the nearest neighbours are listed, so longer bonds may be left out."], "caution": "Some of these results are doubtful; see the notes after them.", "values": {"host_band_gap_eV": 1.17, "stable_charges": [1, 0], "transition_levels": [{"charges": "+1/0", "above_valence_band_eV": 1.13, "below_conduction_band_eV": 0.04, "kind": "shallow donor"}], "formation_energy_with_fermi_level_at_valence_band_top_eV": {"+1": 0.15, "0": 1.28}, "formation_energy_with_fermi_level_in_mid_gap_eV": 0.74, "growth_for_these_energies": {"favours_the_defect": "most", "chemical_potentials_from_elements_at_0_K_eV": {"H": -0.71}, "in_equilibrium_with": ["H₂ gas at 1000 K and 1 bar"]}}, "structure": {"cell": {"a": 11.07, "b": 15.297, "c": 3.587}, "sites": [["Pt", "2a", 0, 0, 0], ["Pt", "4g", 0.1441, 0.2778, 0], ["Ta", "4h", 0.2006, 0.8749, 0.5], ["Se", "4g", 0.0308, 0.8418, 0], ["Se", "4g", 0.2216, 0.9996, 0], ["Se", "4h", 0.0667, 0.3747, 0.5], ["Se", "4h", 0.2347, 0.7085, 0.5]], "relaxed_in": "r²SCAN", "starting_structure": "a calculated one from the Materials Project"}, "ground_state": {"method": "r²SCAN", "program": "our DFT code", "energy_above_hull_meV_per_atom": 0, "magnetic_order": "none"}, "notes_on_the_results": {"notes": ["Aligned by the mean electrostatic potential, HSE06's valence-band top lies 0.25 eV below r²SCAN's, and its conduction-band bottom 0.06 eV above r²SCAN's, whose gap is 0.86 eV with the supercell's settings. These values leave out spin–orbit coupling, which narrows the ground state's gap by 0.05 eV. Unless it is said below, a deep level stays put while those edges move, so its depth changes by that edge's shift.", "The level (+1/0) is shallow: no deeper state of its electron was found by a search that began in PBEsol, and a hydrogen-like model with a calculated band mass of 0.59 free-electron masses binds it by roughly 0.042 eV.", "At a charge of +1, it has 2 Pt at 1.75 Å.", "With the Fermi level at the valence-band top, the formation energy is 2.73 eV at a charge of −1. By these runs that charge is never stable, and in a larger cell the defect may not keep it.", "The remaining notes are on the crystal's structure and ground state.", "At its size, the gap in r²SCAN is typically 20 to 40% too narrow, by our tests, and can be under half the real one."]}, "run_times": {"this_property": ["Our DFT code, r²SCAN single point (26 atoms, 20 k-points): 24 s on 4 vCPUs (AMD EPYC).", "Our DFT code, HSE06 single point with band energies (26 atoms, 24 k-points, bands at 2 k-points): 5.2 min on 32 vCPUs (AMD EPYC).", "Our DFT code, HSE06 single point (26 atoms, 24 k-points): 4.2 min on 32 vCPUs (AMD EPYC).", "Our DFT code, r²SCAN single point with band energies (26 atoms, 32 k-points, bands at 4 k-points): 42 s on 4 vCPUs (AMD EPYC).", "Our DFT code, r²SCAN DFPT Γ-point phonons, permittivity and Born charges with their ground state (26 atoms, 40 k-points, further k-points of its own for the field's response): 15 s on one H100 GPU.", "pydefect, finite-size charge corrections, 12 runs: 2 s each on 4 vCPUs (Intel Xeon), summing to 24 s.", "Its runs, timed or not, include those on the perfect crystal, and any on an element, but not those behind its hull of competing phases."]}}